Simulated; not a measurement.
{"formula": "Sc6Ru5Si", "space_group": "Cmmm", "property": "electric field gradients and quadrupole couplings", "method": {"name": "r²SCAN", "program": "dft", "known_error": "In our tests on 74 crystals, 83 quadrupole couplings of various elements lay typically 10% from the measured ones, and within 25% four times in five, though small ones can be far off."}, "notes": ["The gradients are for atoms at rest. Vzz is the tensor's principal value of largest size. A coupling is the size of eQVzz/h, for the isotope's tabulated quadrupole moment Q (Stone, IAEA, INDC(NDS)-0833, 2021). A site's number counts its element's sites in the structure's order."], "caution": "Some of these results are doubtful; see the notes after them.", "values": {"sites": {"Sc1": {"Vzz_1e21_V_per_m2": 1.27, "asymmetry": 0.7, "Vzz_axis": "along a", "isotope": "45Sc", "quadrupole_coupling_size_MHz": 6.77, "highest_NQR_line_MHz": 1.37}, "Sc2": {"Vzz_1e21_V_per_m2": 0.81, "asymmetry": 0.53, "Vzz_axis": "along its bonds to Ru and Si", "isotope": "45Sc", "quadrupole_coupling_size_MHz": 4.32, "highest_NQR_line_MHz": 0.897}, "Ru1": {"Vzz_1e21_V_per_m2": 7.78, "asymmetry": 0.44, "isotope": "101Ru", "quadrupole_coupling_size_MHz": 86.5, "highest_NQR_line_MHz": 25.0}, "Ru2": {"Vzz_1e21_V_per_m2": null}, "Ru3": {"Vzz_1e21_V_per_m2": -5.39, "asymmetry": 0.39, "isotope": "101Ru", "quadrupole_coupling_size_MHz": 60.0, "highest_NQR_line_MHz": 17.5}, "Si": {"Vzz_1e21_V_per_m2": -0.11, "asymmetry": 0.21}}}, "structure": {"cell": {"a": 4.504, "b": 13.566, "c": 6.463}, "sites": [["Sc", "4k", 0, 0, 0.2397], ["Sc", "8n", 0, 0.3298, 0.246], ["Ru", "2b", 0.5, 0, 0], ["Ru", "4i", 0, 0.1661, 0], ["Ru", "4j", 0, 0.1631, 0.5], ["Si", "2c", 0.5, 0, 0.5]], "relaxed_in": "r²SCAN", "starting_structure": "a calculated one from the Alexandria database"}, "ground_state": {"method": "r²SCAN", "program": "dft", "energy_above_hull_meV_per_atom": 32, "magnetic_order": "none"}, "notes_on_the_results": {"notes": ["In 10²¹ V/m², Vzz comes out as −0.85 (asymmetry 0.82) at Ru2. That isn't given as a value, since it changes much with the k-points.", "At Ru1, Ru3 and Si, a coarser mesh of k-points may change the gradient by up to a quarter, or by 0.04 × 10²¹ V/m² where it is small.", "Where the asymmetry is near 1, Vzz's sign and axis say little."]}, "run_times": {"this_property": ["r²SCAN single point with electric field gradients (12 atoms, 960 k-points): 20 s on 16 vCPUs (AMD EPYC).", "r²SCAN single point with electric field gradients (12 atoms, 432 k-points): 31 s on 4 vCPUs (AMD EPYC).", "Together these used 7.4 vCPU-minutes."]}}